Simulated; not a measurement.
{"formula": "Na2Mn2S3", "space_group": "C2/c", "property": "electric field gradients and quadrupole couplings", "method": {"name": "r²SCAN", "program": "dft", "known_error": "In our tests on 74 crystals, none a known magnet or with a U, 83 quadrupole couplings lay typically 10% from the measured ones, but small ones can be far off, and in four salts with nearly degenerate d orbitals Fe's Mössbauer splittings were mostly 1.6 to 3 times too large."}, "notes": ["The gradients are for atoms at rest. Vzz is the tensor's principal value of largest size. A coupling is the size of eQVzz/h, for the isotope's tabulated quadrupole moment Q (Stone, IAEA, INDC(NDS)-0833, 2021). A site's number counts its element's sites in the structure's order.", "The gradients are those of the magnetic state, whose order, uneven filling of the orbitals or slight distortion can give a site a gradient or an asymmetry that the structure's symmetry forbids. Where it makes a site's atoms differ, the largest is given. An NQR line leaves out the hyperfine field of that order, which would split it.", "The remaining notes are on the crystal's structure and ground state.", "A non-collinear magnetic order, of which none was calculated, may be lower.", "r²SCAN can choose the wrong magnetic order, or give one to a crystal that really has none."], "caution": "The crystal's structure or ground state is in some doubt; see the notes after the results.", "structure": {"cell": {"a": 14.79, "b": 13.172, "c": 6.804, "beta": 116.92}, "sites": [["Na", "4e", 0, 0.07, 0.25], ["Na", "4e", 0, 0.7824, 0.25], ["Na", "8f", 0.1002, 0.4144, 0.6293], ["Mn", "8f", 0.1878, 0.2386, 0.2627], ["Mn", "8f", 0.2121, 0.0758, 0.7937], ["S", "8f", 0.1129, 0.3841, 0.0494], ["S", "8f", 0.136, 0.2179, 0.5513], ["S", "8f", 0.1496, 0.0757, 0.0707]], "relaxed_in": "r²SCAN", "starting_structure": "a calculated one from the Materials Project"}, "values": {"sites": {"Na1": {"Vzz_1e21_V_per_m2": -0.31, "asymmetry": 0.45, "Vzz_axis": "at 47° to its shortest bond (to S)", "isotope": "23Na", "quadrupole_coupling_size_MHz": 0.769, "highest_NQR_line_MHz": 0.397}, "Na2": {"Vzz_1e21_V_per_m2": 0.135, "asymmetry": 0.79, "Vzz_axis": "along b", "isotope": "23Na", "quadrupole_coupling_size_MHz": 0.341, "highest_NQR_line_MHz": 0.187}, "Na3": {"Vzz_1e21_V_per_m2": -0.9, "asymmetry": 0.15, "Vzz_axis": "towards a neighbouring S", "isotope": "23Na", "quadrupole_coupling_size_MHz": 2.27, "highest_NQR_line_MHz": 1.14}, "Mn1": {"Vzz_1e21_V_per_m2": -2.11, "asymmetry": 0.79, "isotope": "55Mn", "quadrupole_coupling_size_MHz": 16.9, "highest_NQR_line_MHz": 4.62}, "Mn2": {"Vzz_1e21_V_per_m2": -2.52, "asymmetry": 0.3, "isotope": "55Mn", "quadrupole_coupling_size_MHz": 20.1, "highest_NQR_line_MHz": 5.92}, "S1": {"Vzz_1e21_V_per_m2": -3.26, "asymmetry": 0.36, "isotope": "33S", "quadrupole_coupling_size_MHz": 5.47, "highest_NQR_line_MHz": 2.79}, "S2": {"Vzz_1e21_V_per_m2": -2.96, "asymmetry": 0.6, "isotope": "33S", "quadrupole_coupling_size_MHz": 4.97, "highest_NQR_line_MHz": 2.63}, "S3": {"Vzz_1e21_V_per_m2": -2.01, "asymmetry": 0.43, "isotope": "33S", "quadrupole_coupling_size_MHz": 3.37, "highest_NQR_line_MHz": 1.73}}}, "ground_state": {"method": "r²SCAN", "program": "dft", "energy_above_hull_meV_per_atom": 0, "magnetic_order": "antiferromagnetic"}, "notes_on_the_results": {"notes": ["The remaining notes are on the crystal's structure and ground state.", "Without a U, the gap in r²SCAN of a compound with moments on an open d shell can be several times too narrow."]}, "run_times": {"this_property": ["r²SCAN single point with electric field gradients (56 atoms, 48 k-points, spin-polarised): 1.8 min on 16 vCPUs (AMD EPYC)."]}}